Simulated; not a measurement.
{"formula": "K3LiPd2O6", "space_group": "C2/m", "property": "relaxed structure and formation energy", "method": {"name": "r²SCAN", "program": "dft", "known_error": "On oxides and halides in our tests, it missed measured formation enthalpies by 0.07 eV per atom and volumes by 1% on average. Its competing phases and elements may have used any of our builds. Put on one zero, their energies agreed within 0.13 meV per atom in nine of ten, but about one magnetic run in fifty ended in another state."}, "notes": ["A learned potential took the relaxation's first steps, and DFT finished it. No distortion of lower symmetry was looked for, except any that an order of spins or orbitals brings, so the crystal may be unstable against one.", "The hull is built from a list of measured and predicted phases of these elements, in the same method. Most of those were relaxed by a learned potential and then loosely by DFT, which in a few left the potential's cell as it was.", "In our tests the cohesive energies of 22 transition metals missed by 0.4 eV per atom on average, and a compound carries its elements' errors in proportion.", "A label such as K1 counts that element's sites, in the structure's order.", "The formation energy is relative to bcc K, bcc Li, fcc Pd (ferromagnetic in r²SCAN, unlike the real metal; the moments lower that metal by about 10 meV per Pd atom) and O₂ molecules.", "Our list of phases has no other structure of this formula, so none was compared.", "In our tests on compounds of Rh, Ir, Pd, Pt or Au with oxygen or a halogen, the gap in r²SCAN was typically 30 to 50% narrower than HSE06's, which may itself be too wide."], "values": {"formation_energy_eV_per_atom": -1.207, "energy_above_hull_meV_per_atom": 6, "cohesive_energy_eV_per_atom": 3.65, "band_gap_eV": 1.68, "gap_is_direct": false, "least_direct_gap_eV": 1.78, "density_g_per_cm3": 4.81, "volume_Å3_per_atom": 12.46, "magnetic_order": "none", "dimensions_of_bonding": 3, "is_polar": false, "nearest_neighbours_Å": {"Pd–O": 2.04, "Li–O": 2.14, "K–O": 2.58}, "neighbours": {"K1": "6 O (2 at 2.58 and 4 at 2.65 Å)", "K2": "6 O (2 at 2.60, 2 at 2.62 and 2 at 2.65 Å)", "Li": "6 O (2 at 2.14 and 4 at 2.16 Å) [LiO₆ octahedron, angles 81 to 99°]", "Pd": "6 O (2 at 2.04 and 4 at 2.05 Å) [PdO₆ octahedron, angles 80 to 97°]", "O1": "2 Pd at 2.04 Å, 1 Li at 2.14 Å and 3 K (1 at 2.58 and 2 at 2.62 Å)", "O2": "2 Pd at 2.05 Å, 1 Li at 2.16 Å and 3 K (1 at 2.60 and 2 at 2.65 Å)"}, "shortest_distances_of_other_pairs_Å": {"K–K": 3.02, "Pd–Pd": 3.13, "Li–Pd": 3.14, "K–Li": 3.41, "K–Pd": 3.44}, "lowest_mixture_of_other_formulas": [{"formula": "K2PdO3", "space_group": "P6_3/mcm", "share_of_atoms": 0.75, "formation_energy_eV_per_atom": -1.136, "structure_is_from": "Alexandria"}, {"formula": "Li2PdO3", "space_group": "C2/m", "share_of_atoms": 0.25, "formation_energy_eV_per_atom": -1.443, "structure_is_from": "the Materials Project"}], "energy_above_that_mixture_meV_per_atom": 6}, "structure": {"cell": {"a": 5.429, "b": 9.418, "c": 6.12, "beta": 107.2}, "sites": [["K", "2a", 0, 0, 0], ["K", "4g", 0, 0.3399, 0], ["Li", "2d", 0, 0.5, 0.5], ["Pd", "4h", 0, 0.1668, 0.5], ["O", "4i", 0.2102, 0, 0.6734], ["O", "8j", 0.2336, 0.3253, 0.6765]], "relaxed_in": "r²SCAN", "before_relaxation": {"source": "a calculated one from the Alexandria database", "space_group": "C2/m", "cell": {"a": 5.546, "b": 9.615, "c": 6.173, "beta": 107.43}, "sites": [["K", "2a", 0, 0, 0], ["K", "4g", 0, 0.3395, 0], ["Li", "2d", 0, 0.5, 0.5], ["Pd", "4h", 0, 0.1668, 0.5], ["O", "4i", 0.2099, 0, 0.6739], ["O", "8j", 0.234, 0.325, 0.6769]]}}, "notes_on_the_results": {"notes": ["Through its 6 O, Li shares edges with 6 Pd. Through its 6 O, Pd shares edges with 3 Li and 3 Pd. That count leaves out K.", "The relaxed crystal is itself among the listed phases, one from our own calculations.", "No moments survive from a start with parallel spins.", "The band gap is indirect, from the zone-boundary point k = (0, 1, 0) to a point near k = (0.57, 0, −0.56). The least direct gap lies at a point near k = (0.1, 1, 0.07). Here k is in the reciprocal axes of the conventional cell."]}, "run_times": {"relaxation_and_ground_state": ["The learned potential PET-MAD, first guess at the structure, which DFT may not use (12 atoms): 11 s on 4 vCPUs (AMD EPYC).", "r²SCAN single point, 2 runs (12 atoms): 17 s (80 k-points, spin-polarised) and 24 s (294 k-points) on 4 vCPUs (Intel Xeon).", "r²SCAN relaxation (12 atoms, 80 k-points, 6 steps): 7 s on 16 vCPUs (Intel Xeon).", "r²SCAN single point with band energies (12 atoms, 80 k-points, bands at 116 k-points): 9 s on 16 vCPUs (Intel Xeon).", "r²SCAN single point with band energies, 3 runs (12 atoms, 80 k-points): from 11 s (bands at 17 k-points) to 17 s (bands at 49 k-points) on 4 vCPUs (Intel Xeon), summing to 41 s.", "Together these used 10 vCPU-minutes."]}}